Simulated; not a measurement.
{"formula": "AgTe4Se7", "space_group": "Cm", "property": "relaxed structure and formation energy", "method": {"name": "r²SCAN+rVV10", "program": "dft", "known_error": "On layered crystals in our tests, it missed measured formation enthalpies by 0.08 eV per atom and volumes by 1.9% on average. Its competing phases and elements may have used any of our builds. Put on one zero, their energies agreed within 0.13 meV per atom in nine of ten, but about one magnetic run in fifty ended in another state."}, "notes": ["DFT took every step of the relaxation. No distortion of lower symmetry was looked for, except any that an order of spins or orbitals brings, so the crystal may be unstable against one.", "The values with spin–orbit coupling rest on a further run, with no atom moved. All the others leave it out.", "The hull is built from a list of measured and predicted phases of these elements, in the same method. Most of those were relaxed by a learned potential and then loosely by DFT, which in a few left the potential's cell as it was.", "In our tests the cohesive energies of 22 transition metals missed by 0.4 eV per atom on average, and a compound carries its elements' errors in proportion.", "The states at the Fermi level are averaged over about 0.1 eV.", "A label such as Te1 counts that element's sites, in the structure's order.", "The formation energy is relative to fcc Ag, trigonal Te and trigonal Se.", "Our list of phases has no other structure of this formula, so none was compared."], "values": {"formation_energy_eV_per_atom": 0.059, "energy_above_hull_meV_per_atom": 93, "cohesive_energy_eV_per_atom": 2.62, "band_gap_eV": 0.0, "states_at_fermi_level_per_eV_per_atom": 0.33, "unenhanced_sommerfeld_coefficient_mJ_per_K2_per_mol_of_atoms": 0.79, "density_g_per_cm3": 5.94, "volume_Å3_per_atom": 27.29, "magnetic_order": "none", "formation_energy_with_spin_orbit_eV_per_atom": 0.061, "band_gap_with_spin_orbit_eV": 0.0, "states_at_fermi_level_with_spin_orbit_per_eV_per_atom": 0.35, "dimensions_of_bonding": 2, "is_polar": true, "nearest_neighbours_Å": {"Ag–Se": 2.61, "Te–Se": 2.72}, "neighbours": {"Ag": "6 Se at 2.61 to 2.96 Å [AgSe₆ octahedron, uneven bonds, angles 85 to 95°]", "Te1 and Te2": "6 Se at 2.72 to 3.21 Å", "Te3": "4 Se (2 at 2.78 and 2 at 2.83 Å) [TeSe₄ square]", "Te4": "5 Se (2 at 2.76, 1 at 2.86 and 2 at 2.88 Å) [TeSe₅ square pyramid]", "Se1": "4 Te (1 at 2.73, 2 at 2.83 and 1 at 3.21 Å)", "Se2": "1 Ag at 2.63 Å and 3 Te (2 at 2.76 and 1 at 3.13 Å)", "Se3": "3 Te (1 at 2.72 and 2 at 2.88 Å), 2 Ag at 2.96 Å and 1 Se at 3.09 Å", "Se4": "2 Te at 2.73 Å (94° apart) and 1 Se at 3.09 Å", "Se5": "2 Ag at 2.84 Å and 3 Te (1 at 2.86 and 2 at 2.88 Å)", "Se6": "4 Te (2 at 2.78 and 2 at 2.96 Å)", "Se7": "1 Ag at 2.61 Å and 2 Te at 2.75 Å"}, "shortest_distances_of_other_pairs_Å": {"Ag–Ag": 3.98}, "lowest_mixture_of_other_formulas": [{"formula": "TeSe2", "space_group": "C2", "share_of_atoms": 0.5, "formation_energy_eV_per_atom": -0.014, "structure_is_from": "the Materials Project"}, {"formula": "AgSe2", "space_group": "Pa-3", "share_of_atoms": 0.25, "formation_energy_eV_per_atom": -0.088, "structure_is_by_analogy": true}, {"formula": "Te2Se", "space_group": "C2", "share_of_atoms": 0.25, "formation_energy_eV_per_atom": -0.019, "structure_is_from": "our own calculations"}], "energy_above_that_mixture_meV_per_atom": 93, "lower_form_from_a_second_start": {"space_group": "Cm", "cell": {"a": 13.858, "b": 3.914, "c": 12.636, "beta": 102.36}, "sites": [["Ag", "2a", 0, 0, 0], ["Te", "2a", 0.0263, 0, 0.4108], ["Te", "2a", 0.2485, 0, 0.8451], ["Te", "2a", 0.2997, 0, 0.5465], ["Te", "2a", 0.7402, 0, 0.1363], ["Se", "2a", -0.0505, 0, 0.5846], ["Se", "2a", 0.1183, 0, 0.1864], ["Se", "2a", 0.3536, 0, 0.0496], ["Se", "2a", 0.4132, 0, 0.3001], ["Se", "2a", 0.6232, 0, 0.9068], ["Se", "2a", 0.6598, 0, 0.5611], ["Se", "2a", 0.8819, 0, 0.8145]]}}, "structure": {"cell": {"a": 13.486, "b": 3.985, "c": 12.864, "beta": 108.67}, "sites": [["Ag", "2a", 0, 0, 0], ["Te", "2a", 0.1009, 0, 0.4238], ["Te", "2a", 0.2379, 0, 0.8666], ["Te", "2a", 0.4138, 0, 0.5808], ["Te", "2a", 0.7664, 0, 0.1587], ["Se", "2a", 0.0707, 0, 0.6239], ["Se", "2a", 0.1405, 0, 0.1966], ["Se", "2a", 0.3751, 0, 0.0748], ["Se", "2a", 0.4633, 0, 0.3277], ["Se", "2a", 0.6219, 0, 0.9407], ["Se", "2a", 0.772, 0, 0.478], ["Se", "2a", 0.8518, 0, 0.8106]], "relaxed_in": "r²SCAN+rVV10", "before_relaxation": {"source": "a calculated one from the Alexandria database", "space_group": "Cm", "cell": {"a": 13.953, "b": 4.039, "c": 13.19, "beta": 110.13}, "sites": [["Ag", "2a", 0, 0, 0], ["Te", "2a", 0.1026, 0, 0.415], ["Te", "2a", 0.2374, 0, 0.8678], ["Te", "2a", 0.4135, 0, 0.5629], ["Te", "2a", 0.7654, 0, 0.154], ["Se", "2a", 0.0637, 0, 0.6087], ["Se", "2a", 0.1427, 0, 0.1911], ["Se", "2a", 0.374, 0, 0.0794], ["Se", "2a", 0.4652, 0, 0.3158], ["Se", "2a", 0.6266, 0, 0.9412], ["Se", "2a", 0.7686, 0, 0.4671], ["Se", "2a", 0.8498, 0, 0.8167]]}}, "notes_on_the_results": {"notes": ["Through its 6 Se, Ag shares edges with 2 Ag and 6 Te, and corners with 5 Te. Through its 4 to 6 Se, each Te shares edges with 0 to 3 Ag and 3 to 4 Te, and corners with 0 to 2 Ag and 2 to 7 Te (Te–Se–Te 98 to 164°).", "The strongest bonds, judged by their lengths, form layers, and the shortest contact between those is Te–Se at 3.21 Å.", "Started from a learned potential's guess instead, DFT relaxes the crystal into another form, with space group Cm and 27.90 Å³ per atom, which is 8 meV per atom lower, and which the energy above the hull doesn't count. That form is antiferromagnetic, with moments of up to 0.20 μB within atomic spheres.", "Neighbours in that form: Ag has 6 Se (2 at 2.56 to 2.57 and 4 at 2.98 to 3.00 Å, the nearest two 180° apart) [AgSe₆ octahedron, uneven bonds, angles 81 to 98°]. Te1 has 5 Se (1 at 2.64, 2 at 2.70 and 2 at 3.06 Å). Te2 has 5 Se (1 at 2.68, 2 at 2.78 and 2 at 2.83 Å) [TeSe₅ square pyramid]. Te3 has 4 Se (2 at 2.79 and 2 at 2.82 Å) [TeSe₄ square]. Te4 has 5 Se (2 at 2.75, 2 at 2.87 and 1 at 3.00 Å) [TeSe₅ square pyramid]. Se1 has 3 Te (1 at 2.64 and 2 at 2.82 Å). Se2 and Se7 have 1 Ag at 2.56 to 2.57 Å and 2 Te at 2.75 to 2.78 Å. Se3 has 3 Te (1 at 2.68 and 2 at 2.87 Å), 2 Ag at 2.98 Å and 1 Se at 3.10 Å. Se4 has 2 Te at 2.70 Å (93° apart) and 1 Se at 3.10 Å. Se5 has 3 Te (2 at 2.83 and 1 at 3.00 Å) and 2 Ag at 3.00 Å. Se6 has 4 Te (2 at 2.79 and 2 at 3.06 Å). The shortest Ag–Ag distance is 3.91 Å.", "In that form the strongest bonds, judged by their lengths, form layers, and the shortest contact between those is Se–Se at 3.10 Å.", "The other values and the later notes are of the crystal, and not of that form.", "No lower state came from starting with parallel spins."]}, "run_times": {"relaxation_and_ground_state": ["The learned potential PET-MAD, first guess at the structure, which DFT may not use (12 atoms): 14 s on 4 vCPUs (AMD EPYC).", "r²SCAN+rVV10 single point, 2 runs (12 atoms, 36 k-points, spin-polarised): 37 to 66 s each on 4 vCPUs (Intel Xeon).", "r²SCAN+rVV10 single point, 15 runs (light settings): from 7 s (12 atoms, 120 k-points) to 2.1 min (24 atoms, 60 k-points, spin-polarised) on 16 vCPUs, summing to 10 min.", "r²SCAN+rVV10 relaxation, 8 runs: from 21 s (12 atoms, 48 k-points, 9 steps) to 9.5 min (24 atoms, 162 k-points, spin-polarised, 9 steps) on 16 vCPUs, summing to 18 min.", "r²SCAN+rVV10 single point with band energies (12 atoms, 144 k-points, bands at 232 k-points): 26 s on 16 vCPUs (AMD EPYC).", "r²SCAN+rVV10 single point with density of states (12 atoms, 100 k-points, 800-point k-mesh for the density of states): 54 s on 16 vCPUs (Intel Xeon).", "r²SCAN+rVV10+SOC single point with density of states (12 atoms, 100 k-points, 800-point k-mesh for the density of states): 85 s on 16 vCPUs (AMD EPYC).", "Together these used 8.4 vCPU-hours."]}}